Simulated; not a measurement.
{"formula": "Ag2PdF6", "space_group": "P4_2/mnm", "property": "shifts of the vibrations at Γ with pressure", "method": {"name": "harmonic modes at Γ, from force constants by perturbation theory in r²SCAN, in cells with 2% less and more volume, with the shape and atoms relaxed", "program": "The DFT code, with our own scripts for the modes and their slopes", "known_error": "In our tests on 14 insulators without moments, half of 62 measured slopes, all under 10 cm⁻¹ per GPa, were met within 0.4, and nine in ten within 1.1."}, "notes": ["A Grüneisen parameter is −d ln ν/d ln V, and a slope is that times the frequency over the bulk modulus, both at zero pressure and 0 K.", "Under 50 cm⁻¹ neither a Grüneisen parameter nor a slope counts as a value, since a small error in the forces can change them much.", "In our tests, two codes' Grüneisen parameters differed by up to 0.15 for lines above 170 cm⁻¹, and mostly by up to 0.4 for those from 90 to 150, and none under 90 was compared. For a line near 90 cm⁻¹ that pressure softens fast, they were −5.9 and −4.4.", "Polar modes are taken at their transverse frequencies.", "The remaining notes are on the crystal's structure and ground state.", "r²SCAN puts Cu's and Ag's filled d levels too high, so such a compound's gap is typically 1 to 2 eV too narrow, and can close."], "caution": "Some of these results are doubtful; see the notes after them.", "values": {"highest_mode_slope_cm-1_per_GPa": 3.1, "highest_mode_gruneisen_parameter": 0.33, "least_gruneisen_parameter_of_modes_from_50_cm-1": -0.65, "modes": [{"frequency_cm-1": 18, "symmetry": "B1g", "allowed_in": "Raman", "gruneisen_parameter": null, "slope_cm-1_per_GPa": null, "kinetic_energy_and_motion": "F 100%; turns PdF₆ groups"}, {"frequency_cm-1": 38, "symmetry": "Eu", "allowed_in": "infrared", "gruneisen_parameter": null, "slope_cm-1_per_GPa": null, "kinetic_energy_and_motion": "Ag 39%, Pd 31%, F 30%; shifts PdF₆ groups"}, {"frequency_cm-1": 38, "symmetry": "Eg", "allowed_in": "Raman", "gruneisen_parameter": null, "slope_cm-1_per_GPa": null, "kinetic_energy_and_motion": "Ag 81%, F 19%"}, {"frequency_cm-1": 42, "symmetry": "A2g", "allowed_in": "neither Raman nor infrared", "gruneisen_parameter": null, "slope_cm-1_per_GPa": null, "kinetic_energy_and_motion": "F 100%; turns PdF₆ groups"}, {"frequency_cm-1": 79, "symmetry": "Eg", "allowed_in": "Raman", "gruneisen_parameter": 1.9, "slope_cm-1_per_GPa": 2.5, "kinetic_energy_and_motion": "F 52%, Ag 48%"}, {"frequency_cm-1": 91, "symmetry": "B1u", "allowed_in": "neither Raman nor infrared", "gruneisen_parameter": 1.6, "slope_cm-1_per_GPa": 2.5, "kinetic_energy_and_motion": "Ag 82%"}, {"frequency_cm-1": 110, "symmetry": "Eu", "allowed_in": "infrared", "gruneisen_parameter": 0.3, "slope_cm-1_per_GPa": 0.6, "kinetic_energy_and_motion": "Ag 55%, F 28%, Pd 17%"}, {"frequency_cm-1": 118, "symmetry": "A1g", "allowed_in": "Raman", "gruneisen_parameter": 1.8, "slope_cm-1_per_GPa": 3.6, "kinetic_energy_and_motion": "Ag 98%"}, {"frequency_cm-1": 120, "symmetry": "Eg", "allowed_in": "Raman", "gruneisen_parameter": 1.4, "slope_cm-1_per_GPa": 2.8, "kinetic_energy_and_motion": "F 57%, Ag 43%"}, {"frequency_cm-1": 123, "symmetry": "B1u", "allowed_in": "neither Raman nor infrared", "gruneisen_parameter": 2.5, "slope_cm-1_per_GPa": 5.2, "kinetic_energy_and_motion": "F 44%, Pd 43%; shifts PdF₆ groups"}, {"frequency_cm-1": 124, "symmetry": "B2g", "allowed_in": "Raman", "gruneisen_parameter": 1.9, "slope_cm-1_per_GPa": 4.0, "kinetic_energy_and_motion": "Ag 94%"}, {"frequency_cm-1": 153, "symmetry": "Eu", "allowed_in": "infrared", "gruneisen_parameter": 2.8, "slope_cm-1_per_GPa": 7.3, "kinetic_energy_and_motion": "Ag 48%, F 33%, Pd 18%"}, {"frequency_cm-1": 154, "symmetry": "A2u", "allowed_in": "infrared", "gruneisen_parameter": 2.8, "slope_cm-1_per_GPa": 7.2, "kinetic_energy_and_motion": "Ag 50%, Pd 28%, F 23%; stretches Ag–F"}, {"frequency_cm-1": 176, "symmetry": "Eg", "allowed_in": "Raman", "gruneisen_parameter": 3.23, "slope_cm-1_per_GPa": 9.6, "kinetic_energy_and_motion": "F 79%, Ag 21%; turns PdF₆ groups"}, {"frequency_cm-1": 197, "symmetry": "B1g", "allowed_in": "Raman", "gruneisen_parameter": -0.31, "slope_cm-1_per_GPa": -1.1, "kinetic_energy_and_motion": "F 100%; bends PdF₆ groups"}, {"frequency_cm-1": 198, "symmetry": "A2g", "allowed_in": "neither Raman nor infrared", "gruneisen_parameter": -0.34, "slope_cm-1_per_GPa": -1.1, "kinetic_energy_and_motion": "F 100%; bends PdF₆ groups"}, {"frequency_cm-1": 199, "symmetry": "A1u", "allowed_in": "neither Raman nor infrared", "gruneisen_parameter": -0.65, "slope_cm-1_per_GPa": -2.2, "kinetic_energy_and_motion": "F 100%; bends PdF₆ groups"}, {"frequency_cm-1": 203, "symmetry": "B2u", "allowed_in": "neither Raman nor infrared", "gruneisen_parameter": -0.57, "slope_cm-1_per_GPa": -1.9, "kinetic_energy_and_motion": "F 100%; bends PdF₆ groups"}, {"frequency_cm-1": 217, "symmetry": "Eg", "allowed_in": "Raman", "gruneisen_parameter": 1.4, "slope_cm-1_per_GPa": 5.2, "kinetic_energy_and_motion": "F 93%; bends PdF₆ groups"}, {"frequency_cm-1": 227, "symmetry": "Eu", "allowed_in": "infrared", "gruneisen_parameter": 1.24, "slope_cm-1_per_GPa": 4.7, "kinetic_energy_and_motion": "F 94%; bends PdF₆ groups"}, {"frequency_cm-1": 237, "symmetry": "Eu", "allowed_in": "infrared", "gruneisen_parameter": -0.23, "slope_cm-1_per_GPa": -0.9, "kinetic_energy_and_motion": "F 73%, Pd 25%; bends PdF₆ groups"}, {"frequency_cm-1": 243, "symmetry": "A2u", "allowed_in": "infrared", "gruneisen_parameter": 0.79, "slope_cm-1_per_GPa": 3.2, "kinetic_energy_and_motion": "F 98%; bends PdF₆ groups"}, {"frequency_cm-1": 249, "symmetry": "A1g", "allowed_in": "Raman", "gruneisen_parameter": 1.95, "slope_cm-1_per_GPa": 8.2, "kinetic_energy_and_motion": "F 98%; bends PdF₆ groups"}, {"frequency_cm-1": 257, "symmetry": "B1u", "allowed_in": "neither Raman nor infrared", "gruneisen_parameter": 0.85, "slope_cm-1_per_GPa": 3.7, "kinetic_energy_and_motion": "F 87%; bends PdF₆ groups"}, {"frequency_cm-1": 257, "symmetry": "Eu", "allowed_in": "infrared", "gruneisen_parameter": -0.19, "slope_cm-1_per_GPa": -0.8, "kinetic_energy_and_motion": "F 72%, Pd 26%; bends PdF₆ groups"}, {"frequency_cm-1": 265, "symmetry": "B2g", "allowed_in": "Raman", "gruneisen_parameter": 1.69, "slope_cm-1_per_GPa": 7.6, "kinetic_energy_and_motion": "F 94%; bends PdF₆ groups"}, {"frequency_cm-1": 290, "symmetry": "B1u", "allowed_in": "neither Raman nor infrared", "gruneisen_parameter": 1.45, "slope_cm-1_per_GPa": 7.1, "kinetic_energy_and_motion": "F 90%; bends PdF₆ groups"}, {"frequency_cm-1": 296, "symmetry": "A2u", "allowed_in": "infrared", "gruneisen_parameter": 1.09, "slope_cm-1_per_GPa": 5.5, "kinetic_energy_and_motion": "F 84%, Pd 16%; bends PdF₆ groups"}, {"frequency_cm-1": 433, "symmetry": "B2g", "allowed_in": "Raman", "gruneisen_parameter": -0.11, "slope_cm-1_per_GPa": -0.8, "kinetic_energy_and_motion": "F 100%; stretches Pd–F"}, {"frequency_cm-1": 439, "symmetry": "A1g", "allowed_in": "Raman", "gruneisen_parameter": -0.07, "slope_cm-1_per_GPa": -0.5, "kinetic_energy_and_motion": "F 100%; stretches Pd–F"}, {"frequency_cm-1": 461, "symmetry": "Eg", "allowed_in": "Raman", "gruneisen_parameter": 0.28, "slope_cm-1_per_GPa": 2.1, "kinetic_energy_and_motion": "F 100%; stretches Pd–F antisymmetrically"}, {"frequency_cm-1": 469, "symmetry": "B2g", "allowed_in": "Raman", "gruneisen_parameter": 0.78, "slope_cm-1_per_GPa": 6.2, "kinetic_energy_and_motion": "F 100%; stretches Pd–F"}, {"frequency_cm-1": 470, "symmetry": "A1g", "allowed_in": "Raman", "gruneisen_parameter": 0.77, "slope_cm-1_per_GPa": 6.2, "kinetic_energy_and_motion": "F 100%; stretches Pd–F"}, {"frequency_cm-1": 522, "symmetry": "A2u", "allowed_in": "infrared", "gruneisen_parameter": 0.48, "slope_cm-1_per_GPa": 4.2, "kinetic_energy_and_motion": "F 69%, Pd 31%; stretches Pd–F antisymmetrically"}, {"frequency_cm-1": 529, "symmetry": "Eu", "allowed_in": "infrared", "gruneisen_parameter": 0.6, "slope_cm-1_per_GPa": 5.4, "kinetic_energy_and_motion": "F 71%, Pd 29%; stretches Pd–F antisymmetrically"}, {"frequency_cm-1": 536, "symmetry": "Eu", "allowed_in": "infrared", "gruneisen_parameter": 0.56, "slope_cm-1_per_GPa": 5.1, "kinetic_energy_and_motion": "F 72%, Pd 28%; stretches Pd–F antisymmetrically"}, {"frequency_cm-1": 549, "symmetry": "B1u", "allowed_in": "neither Raman nor infrared", "gruneisen_parameter": 0.33, "slope_cm-1_per_GPa": 3.1, "kinetic_energy_and_motion": "F 70%, Pd 30%; stretches Pd–F antisymmetrically"}], "bulk_modulus_GPa": 59, "percent_change_of_axes_for_1_percent_of_volume": {"a": 0.5, "c": 0.0}}, "structure": {"cell": {"a": 5.101, "c": 10.359}, "sites": [["Ag", "4e", 0, 0, 0.3374], ["Pd", "2a", 0, 0, 0], ["F", "4f", 0.2701, 0.2701, 0], ["F", "8j", 0.3173, 0.3173, 0.3606]], "relaxed_in": "r²SCAN", "starting_structure": "a calculated one from the Open Quantum Materials Database"}, "ground_state": {"method": "r²SCAN", "program": "dft", "energy_above_hull_meV_per_atom": 0, "magnetic_order": "none"}, "notes_on_the_results": {"notes": ["The line at 18 cm⁻¹ would turn imaginary within the range of volume, so its slope holds only close to the relaxed crystal.", "The lowest frequency is too near zero to tell whether the crystal would distort, since for such a vibration a real one under 20 cm⁻¹ can't be told from an imaginary one.", "Its harmonic spectrum, by frozen waves, has a mode of 15i cm⁻¹ at M, so the crystal may distort at 0 K, and all of this is for the undistorted structure."]}, "run_times": {"this_property": ["r²SCAN relaxation in a fixed cell, 7 runs (18 atoms, 150 k-points): from 9 s (1 step) to 13 s (3 steps) on 16 vCPUs (AMD EPYC), summing to 76 s.", "r²SCAN DFPT Γ-point phonons with their ground state, 4 runs (18 atoms): from 67 s (100 k-points) to 4.1 min (384 k-points) on 16 vCPUs (Intel Xeon), summing to 12 min.", "Together these used 3.4 vCPU-hours."]}}